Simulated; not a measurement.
{"formula": "YMnO3", "space_group": "Pnma", "property": "band gap and magnetic moments under pressure", "method": {"name": "r²SCAN+U (U = 1.7 eV on Mn), from cells of slightly less and more volume with the shape and atoms relaxed, at 0 K", "program": "dft", "known_error": "In our tests of r²SCAN on nine mostly stiff crystals without moments, the gap's dE/d ln V was on average 1.0 eV from the measured one and its dE/dP 7 meV per GPa, though a soft crystal's error per GPa can be many times that, and those tests say nothing of a magnet's slopes."}, "notes": ["The remaining notes are on the crystal's structure and ground state.", "A real form can lie above another if it is made at high pressure or temperature. DFT can also misrank two forms, as r²SCAN puts rutile above anatase, and hcp Co above bcc.", "In our tests on oxides, the gap in r²SCAN with a U missed measured ones by 0.5 eV on average, and was about as often too wide as too narrow.", "r²SCAN+U can choose the wrong magnetic order, or give one to a crystal that really has none."], "structure": {"cell": {"a": 5.834, "b": 7.388, "c": 5.279}, "sites": [["Y", "4c", 0.0831, 0.25, 0.4822], ["Mn", "4a", 0, 0, 0], ["O", "4c", 0.4602, 0.25, 0.6146], ["O", "8d", 0.1731, 0.5544, 0.7017]], "relaxed_in": "r²SCAN+U (U = 1.7 eV on Mn)", "starting_structure": "a calculated one from the Materials Project"}, "values": {"gap_slope_with_pressure_meV_per_GPa": -27.5, "gap_slope_with_log_volume_eV": 4.68, "least_direct_gap_slope_with_log_volume_eV": 4.66, "log_moment_slope_with_log_volume": 0.16, "hydrostatic_bulk_modulus_GPa": 170}, "ground_state": {"method": "r²SCAN+U", "program": "dft", "energy_above_hull_meV_per_atom": 7, "band_gap_eV": 0.54, "magnetic_order": "ferromagnetic"}, "notes_on_the_results": {"notes": ["With 2% less and more volume (steps of 0.02 in ln V), and the shape and atoms relaxed, in the same magnetic order, the pressure changes by +3.58 and −3.23 GPa, which is a bulk modulus of 170 GPa. Each 1% of volume changes a by 0.44%, b by 0.21% and c by 0.35%.", "The r²SCAN+U gap changes by −95 meV when squeezed and by +92 meV when stretched, so dE/d ln V is 4.68 eV and dE/dP is −27.5 meV per GPa.", "The least direct gap changes by −95 meV when squeezed and by +91 meV when stretched, so its dE/d ln V is 4.66 eV and its dE/dP is −27.3 meV per GPa.", "The integral of the spin density's size, which is 0.84 μB per atom, changes by −0.31% when squeezed and by +0.33% when stretched, so d ln m/d ln V is 0.16. The net moment doesn't change.", "The remaining notes are on the crystal's structure and ground state.", "The crystal lies 7 meV per atom above another structure of this formula, a measured one (COD 2011820) in space group P6_3cm.", "The gap depends on the magnetic order: on the k-points of the final runs in r²SCAN+U, an order with opposed spins at +4.5 meV per Mn has a gap about 0.9 eV wider than the given order's."]}, "run_times": {"this_property": ["r²SCAN+U relaxation in a fixed cell, 6 runs (20 atoms, 160 k-points, spin-polarised): from 21 s (2 steps) to 37 s (5 steps) on 16 vCPUs (AMD EPYC), summing to 2.9 min.", "r²SCAN+U single point with band energies, 3 runs (20 atoms, 160 k-points, spin-polarised): from 16 s to 19 s (both of those: bands at 58 k-points) on 16 vCPUs (AMD EPYC), summing to 53 s.", "Together these used 60 vCPU-minutes."]}}